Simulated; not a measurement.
{"formula": "Cs2LiFe3F12", "space_group": "R-3m", "property": "magnetic ground state among collinear orders", "method": {"name": "r²SCAN+U (U = 2.5 eV on Fe)", "program": "dft", "known_error": "On oxides and halides with a U in our tests, it told rightly whether a magnet has a net moment or is an antiferromagnet in 158 of 184, missed measured ordered moments by 0.3 μB on average, and gave an order to 10 of 11 that really have none. Its competing phases and elements may have used any of our builds. Put on one zero, their energies agreed within 0.13 meV per atom in nine of ten, but about one magnetic run in fifty ended in another state."}, "notes": ["The moments are spins alone, and a site's is that within a sphere whose radius is about 0.4 of its atom's shortest bond.", "A label such as F1 counts that element's sites, in the structure's order.", "In our tests on five chlorides and bromides, the gap in r²SCAN with a U was up to 1.5 eV too narrow. We have tested no fluoride, whose gap may be several eV too narrow."], "caution": "Some of these results are doubtful; see the notes after them.", "values": {"magnetic_order": "ferrimagnetic", "kind_of_order_is_decided_in_this_method": false, "net_moment_μB_per_formula_unit": 5.0, "magnetisation_T": 0.21, "site_moments_μB": {"Fe": [4.03, -4.01], "F1": [0.13, 0.0], "F2": [0.12, -0.12]}, "list_of_orders": [{"order": "spins opposed in 2/3 of the Fe–Fe pairs at 3.69 Å, 2/3 at 6.28 Å and 1/3 at 6.40 Å", "energy_meV_per_magnetic_atom": -42}, {"order": "the ground state's order (spins opposed in 2/3 of the Fe–Fe pairs at 3.69 Å, 2/3 at 6.28 Å and 2/3 at 6.40 Å)", "energy_meV_per_magnetic_atom": -42}, {"order": "spins opposed in 2/3 of the Fe–Fe pairs at 3.69 Å, 1/3 at 6.28 Å and 1/3 at 6.40 Å", "energy_meV_per_magnetic_atom": -42}, {"order": "spins opposed in 2/3 of the Fe–Fe pairs at 3.69 Å, 1/3 at 6.28 Å and 2/3 at 6.40 Å", "energy_meV_per_magnetic_atom": -42}, {"order": "parallel spins", "energy_meV_per_magnetic_atom": 0}]}, "structure": {"cell": {"a": 7.384, "c": 17.695}, "sites": [["Cs", "6c", 0, 0, 0.3681], ["Li", "3a", 0, 0, 0], ["Fe", "9d", 0.5, 0, 0.5], ["F", "18h", 0.1281, 0.8719, 0.1888], ["F", "18h", 0.1319, 0.8681, 0.9361]], "relaxed_in": "r²SCAN+U (U = 2.5 eV on Fe)", "starting_structure": "a guess, made by putting other elements into another crystal's structure, and relaxing or resizing it with learned potentials"}, "ground_state": {"method": "r²SCAN+U", "program": "dft", "energy_above_hull_meV_per_atom": 0}, "notes_on_the_results": {"notes": ["By their coarse meshes of k-points, the list's energies can be several meV off.", "The magnetic order is undecided, since the lowest states are too close to rank with confidence. One of them has opposed spins and no net moment, and the values are for another. Spins are opposed in 2/3 of the Fe–Fe pairs at 3.69 Å.", "This is the lowest state found from eight collinear starts. The list's distances and energies, per Fe, are from rougher runs with fewer k-points, on the structure relaxed from parallel spins. With the two compared states relaxed and with the full k-points, this state lies 44 meV per Fe below parallel spins. The gap depends on the order: in r²SCAN+U and on the same k-points, another state, with opposed spins and no net moment, has a gap that is 0.24 eV wider. The list leaves out further states, from −22 up.", "By our own fit to the orders' energies, the Fe–Fe pairs at 3.69 Å favour opposed spins, yet this order has 1/3 of them parallel. So a non-collinear order, which this search leaves out, is likely to be lower.", "In its magnetic order, a distortion shifts atoms by up to 0.02 Å, which is averaged out in the structure that is given."]}}